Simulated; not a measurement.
{"formula": "NiPtGa6", "space_group": "C2/m", "property": "relaxed structure and formation energy", "method": {"name": "r²SCAN", "program": "dft", "known_error": "On alloys and other crystals with few anions or none in our tests, it missed measured formation enthalpies by 0.05 eV per atom and volumes by 1.5% on average. Its competing phases and elements may have used any of our builds. Put on one zero, their energies agreed within 0.13 meV per atom in nine of ten, but about one magnetic run in fifty ended in another state."}, "notes": ["A learned potential took the relaxation's first steps, and DFT finished it. No distortion of lower symmetry was looked for, except any that an order of spins or orbitals brings, so the crystal may be unstable against one.", "The values with spin–orbit coupling rest on a further run, with no atom moved. All the others leave it out.", "The hull is built from a list of measured and predicted phases of these elements, in the same method. Most of those were relaxed by a learned potential and then loosely by DFT, which in a few left the potential's cell as it was.", "In our tests the cohesive energies of 22 transition metals missed by 0.4 eV per atom on average, and a compound carries its elements' errors in proportion.", "The states at the Fermi level are averaged over about 0.1 eV.", "A label such as Ga1 counts that element's sites, in the structure's order.", "The formation energy is relative to ferromagnetic fcc Ni, fcc Pt and α-Ga.", "Our list of phases has no other structure of this formula, so none was compared."], "values": {"formation_energy_eV_per_atom": -0.298, "energy_above_hull_meV_per_atom": 82, "cohesive_energy_eV_per_atom": 3.72, "band_gap_eV": 0.0, "states_at_fermi_level_per_eV_per_atom": 0.35, "unenhanced_sommerfeld_coefficient_mJ_per_K2_per_mol_of_atoms": 0.83, "density_g_per_cm3": 8.2, "volume_Å3_per_atom": 17.01, "magnetic_order": "none", "formation_energy_with_spin_orbit_eV_per_atom": -0.293, "band_gap_with_spin_orbit_eV": 0.0, "states_at_fermi_level_with_spin_orbit_per_eV_per_atom": 0.35, "dimensions_of_bonding": 3, "is_polar": false, "nearest_neighbours_Å": {"Ni–Ga": 2.38, "Pt–Ga": 2.51}, "neighbours": {"Ni": "8 Ga (2 at 2.38, 2 at 2.41 and 4 at 2.44 Å) [cube]", "Pt": "8 Ga (2 at 2.51, 4 at 2.56 and 2 at 2.58 Å) [cube]", "Ga1": "1 Ni at 2.41 Å, 2 Pt at 2.56 Å and 5 Ga (1 at 2.74, 2 at 2.93 and 2 at 2.95 Å)", "Ga2": "1 Ni at 2.38 Å, 1 Pt at 2.51 Å and 6 Ga at 2.66 to 2.93 Å", "Ga3": "2 Ni at 2.44 Å, 1 Pt at 2.58 Å and 6 Ga at 2.66 to 2.95 Å"}, "shortest_distances_of_other_pairs_Å": {"Ni–Ni": 3.99, "Pt–Pt": 3.99}, "lowest_mixture_of_other_formulas": [{"formula": "Ni3Ga7", "space_group": "R-3m", "share_of_atoms": 0.417, "formation_energy_eV_per_atom": -0.337, "structure_is_from": "our own calculations"}, {"formula": "PtGa5", "space_group": "P2_1/m", "share_of_atoms": 0.417, "formation_energy_eV_per_atom": -0.323, "structure_is_from": "the Materials Project"}, {"formula": "PtGa2", "space_group": "Fm-3m", "share_of_atoms": 0.167, "formation_energy_eV_per_atom": -0.63, "structure_is_from": "the Materials Project"}], "energy_above_that_mixture_meV_per_atom": 82}, "structure": {"cell": {"a": 12.104, "b": 3.988, "c": 7.007, "beta": 126.41}, "sites": [["Ni", "2a", 0, 0, 0], ["Pt", "2d", 0, 0.5, 0.5], ["Ga", "4i", 0.098, 0, 0.7842], ["Ga", "4i", 0.2436, 0, 0.2675], ["Ga", "4i", 0.4084, 0, 0.7522]], "relaxed_in": "r²SCAN", "before_relaxation": {"source": "a calculated one from the Alexandria database", "space_group": "C2/m", "cell": {"a": 12.033, "b": 4.099, "c": 6.982, "beta": 124.85}, "sites": [["Ni", "2a", 0, 0, 0], ["Pt", "2d", 0, 0.5, 0.5], ["Ga", "4i", 0.1015, 0, 0.7766], ["Ga", "4i", 0.2436, 0, 0.2603], ["Ga", "4i", 0.4072, 0, 0.7573]]}}, "notes_on_the_results": {"notes": ["No lower state came from starting with parallel or opposed spins."]}, "run_times": {"relaxation_and_ground_state": ["The learned potential PET-OMat, first guess at the structure, which DFT may not use (8 atoms): 14 s on 4 vCPUs (AMD EPYC).", "r²SCAN single point, 7 runs (8 atoms): from 9 s (240 k-points, light settings) to 17 s (240 k-points, spin-polarised, light settings) on 4 vCPUs, summing to 81 s.", "r²SCAN single point, 6 runs: from 9 s to 16 s (both of those: 16 atoms, 120 k-points, spin-polarised, light settings) on 16 vCPUs, summing to 75 s.", "r²SCAN relaxation (8 atoms, 288 k-points, 7 steps): 11 s on 16 vCPUs (AMD EPYC).", "r²SCAN single point with band energies (8 atoms, 320 k-points, bands at 482 k-points): 11 s on 16 vCPUs (AMD EPYC).", "r²SCAN single point with density of states (8 atoms, 135 k-points, 1,080-point k-mesh for the density of states): 12 s on 16 vCPUs (AMD EPYC).", "r²SCAN+SOC single point with density of states (8 atoms, 135 k-points, 1,080-point k-mesh for the density of states): 28 s on 16 vCPUs (AMD EPYC).", "Together these used 43 vCPU-minutes."]}}